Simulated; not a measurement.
{"formula": "La4RuPd", "space_group": "C2/c", "property": "relaxed structure and formation energy", "method": {"name": "r²SCAN", "program": "dft", "known_error": "On alloys and other crystals with few anions or none in our tests, it missed measured formation enthalpies by 0.05 eV per atom and volumes by 1.5% on average. Its competing phases and elements may have used any of our builds. Put on one zero, their energies agreed within 0.13 meV per atom in nine of ten, but about one magnetic run in fifty ended in another state."}, "notes": ["DFT took every step of the relaxation. No distortion of lower symmetry was looked for, except any that an order of spins or orbitals brings, so the crystal may be unstable against one.", "The hull is built from a list of measured and predicted phases of these elements, in the same method. Most of those were relaxed by a learned potential and then loosely by DFT, which in a few left the potential's cell as it was.", "In our tests the cohesive energies of 22 transition metals missed by 0.4 eV per atom on average, and a compound carries its elements' errors in proportion.", "The states at the Fermi level are averaged over about 0.1 eV.", "A label such as La1 counts that element's sites, in the structure's order.", "The formation energy is relative to double hcp La, hcp Ru and fcc Pd (ferromagnetic in r²SCAN, unlike the real metal; the moments lower that metal by about 10 meV per Pd atom).", "Our list of phases has no other structure of this formula, so none was compared."], "values": {"formation_energy_eV_per_atom": -0.407, "energy_above_hull_meV_per_atom": 56, "cohesive_energy_eV_per_atom": 4.76, "band_gap_eV": 0.0, "states_at_fermi_level_per_eV_per_atom": 1.07, "unenhanced_sommerfeld_coefficient_mJ_per_K2_per_mol_of_atoms": 2.52, "density_g_per_cm3": 6.67, "volume_Å3_per_atom": 31.65, "magnetic_order": "none", "dimensions_of_bonding": 3, "is_polar": false, "nearest_neighbours_Å": {"La–Ru": 2.64, "La–Pd": 2.95}, "neighbours": {"La1": "1 Ru at 2.64 Å, 1 Pd at 2.95 Å (Ru–La–Pd 104°) and 8 La at 3.73 to 4.01 Å [1 more Pd at 3.98 Å]", "La2": "2 Ru at 2.82 and 3.10 Å, 2 Pd at 2.97 and 3.10 Å and 7 La at 3.82 to 4.01 Å", "Ru": "6 La (2 at 2.64, 2 at 2.82 and 2 at 3.10 Å) [octahedron, uneven bonds, angles 80 to 103°]", "Pd": "6 La (2 at 2.95, 2 at 2.97 and 2 at 3.10 Å) [octahedron, angles 78 to 113°]"}, "lowest_mixture_of_other_formulas": [{"formula": "La4Ru", "space_group": "I4_1/amd", "share_of_atoms": 0.417, "formation_energy_eV_per_atom": -0.244, "structure_is_from": "Alexandria"}, {"formula": "LaPd", "space_group": "Cmcm", "share_of_atoms": 0.333, "formation_energy_eV_per_atom": -0.844, "structure_is_from": "the Materials Project"}, {"formula": "La2Ru", "space_group": "Pnma", "share_of_atoms": 0.25, "formation_energy_eV_per_atom": -0.319, "structure_is_from": "OQMD"}], "energy_above_that_mixture_meV_per_atom": 56}, "structure": {"cell": {"a": 8.825, "b": 15.315, "c": 7.064, "beta": 127.29}, "sites": [["La", "8f", 0.2004, 0.2034, 0.2017], ["La", "8f", 0.2499, 0.0486, 0.7387], ["Ru", "4e", 0, 0.0904, 0.25], ["Pd", "4e", 0, 0.597, 0.25]], "relaxed_in": "r²SCAN", "before_relaxation": {"source": "a calculated one from the Alexandria database", "space_group": "C2/c", "cell": {"a": 8.824, "b": 15.323, "c": 7.071, "beta": 126.96}, "sites": [["La", "8f", 0.1946, 0.2032, 0.1945], ["La", "8f", 0.25, 0.0493, 0.7403], ["Ru", "4e", 0, 0.0852, 0.25], ["Pd", "4e", 0, 0.5986, 0.25]]}}, "notes_on_the_results": {"notes": ["No lower state came from starting with parallel or opposed spins."]}, "run_times": {"relaxation_and_ground_state": ["The learned potential PET-MAD, first guess at the structure, which DFT may not use (12 atoms): 9 s on 4 vCPUs (AMD EPYC).", "r²SCAN single point, 4 runs (12 atoms): from 30 s (90 k-points, light settings) to 74 s (36 k-points, spin-polarised) on 4 vCPUs (Intel Xeon), summing to 3.4 min.", "r²SCAN single point, 38 runs (12 atoms): from 17 s (90 k-points, spin-polarised, light settings) to 57 s (245 k-points) on 16 vCPUs (Intel Xeon), summing to 22 min.", "r²SCAN relaxation, 3 runs (12 atoms): from 28 s (120 k-points, 5 steps) to 50 s (36 k-points, spin-polarised, 5 steps) on 16 vCPUs (Intel Xeon), summing to 2.0 min.", "r²SCAN single point with band energies (12 atoms, 150 k-points, bands at 173 k-points): 37 s on 16 vCPUs (Intel Xeon).", "Together these used 6.8 vCPU-hours."]}}